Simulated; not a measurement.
{"formula": "Yb(SeO3)Cl", "space_group": "Pnma", "property": "Bader charges", "method": {"name": "r²SCAN, with Bader's analysis of the density", "program": "our DFT code", "known_error": "In our tests on over 100 crystals, our DFT code's and VASP's mean charges of an element differed by 0.01 e in the median, and by about 0.3 e at most, in perchlorates, where our DFT code's match a calculation with all the electrons."}, "notes": ["A Bader charge is not an oxidation state: in a salt it's usually smaller, and in an alloy it also counts how the atoms share the space.", "Our own script averages the atoms' charges, and gives any maximum of the density on a bond between two like atoms of a non-metal or metalloid to those atoms.", "The values leave out spin–orbit coupling.", "The remaining notes are on the crystal's structure and ground state.", "r²SCAN binds trivalent Yb too weakly, by about 0.6 eV for each Yb atom beyond its usual error, and divalent YbCl₂ by 0.4, in our tests against measurement. It also puts Yb's filled 4f levels too high, which narrows the gap of a compound of divalent Yb or closes it.", "Beside the open 4f shell of trivalent Ce, Eu or Yb, the gap in r²SCAN usually opens at the 4f levels, and was 4 to 8 times too narrow in our tests on five oxides.", "r²SCAN can choose the wrong magnetic order, or give one to a crystal that really has none."], "caution": "The crystal's structure or ground state is in some doubt; see the notes after the results.", "structure": {"cell": {"a": 7.223, "b": 6.862, "c": 8.682}, "sites": [["Yb", "4c", 0.1023, 0.25, 0.0402], ["Se", "4c", 0.2118, 0.25, 0.6355], ["Cl", "4c", 0.4359, 0.25, 0.1849], ["O", "4c", 0.2537, 0.25, 0.8251], ["O", "8d", 0.1386, 0.5723, 0.0707]], "relaxed_in": "r²SCAN", "starting_structure": "a calculated one from the Materials Project"}, "values": {"mean_charges_e": {"Yb": 2.22, "Se": 2.14, "Cl": -0.75, "O": -1.2}, "mean_basin_volumes_Å3": {"Yb": 12.5, "Se": 16.1, "Cl": 32.5, "O": 15.5}}, "ground_state": {"method": "r²SCAN", "program": "our DFT code", "energy_above_hull_meV_per_atom": 0, "magnetic_order": "antiferromagnetic", "kind_of_order_is_decided_in_this_method": false}, "notes_on_the_results": {"notes": ["The remaining notes are on the crystal's structure and ground state.", "The crystal's relaxation moved far from the starting structure.", "The magnetic order is undecided, since the states that were compared may fill their orbitals differently.", "In its magnetic order, a distortion strains the crystal by up to 0.7% and shifts atoms by up to 0.04 Å, which is averaged out in the structure that is given."]}, "run_times": {"this_property": ["Our DFT code, r²SCAN single point with Bader charges (48 atoms, 64 k-points, spin-polarised): 17 min on 32 vCPUs (Intel Xeon)."]}}